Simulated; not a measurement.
{"formula": "Sc6PtAs2", "space_group": "P-62m", "property": "magnetic ground state among collinear orders", "method": {"name": "r²SCAN", "program": "dft", "known_error": "On metals with no moment on V to Ni or in an f shell in our tests, it told rightly whether a magnet has a net moment or is an antiferromagnet in 4 of 7, gave moments to 7 of 18 that have no magnetic order, and made weak magnets' moments several times too large. Its competing phases and elements may have used any of our builds. Put on one zero, their energies agreed within 0.13 meV per atom in nine of ten, but about one magnetic run in fifty ended in another state."}, "notes": ["The moments are spins alone, and a site's is that within a sphere whose radius is about 0.4 of its atom's shortest bond.", "A label such as Sc1 counts that element's sites, in the structure's order.", "The values with spin–orbit coupling rest on a further run, with no atom moved and the spins started along c. All the others leave it out.", "The polarisation is averaged over about 0.1 eV.", "r²SCAN can give a metal moments that are too large, or that the real one lacks, and can choose the wrong order."], "caution": "Some of these results are doubtful; see the notes after them.", "structure": {"cell": {"a": 7.404, "c": 3.874}, "sites": [["Sc", "3f", 0.409, 0, 0], ["Sc", "3g", 0.7472, 0, 0.5], ["Pt", "1a", 0, 0, 0], ["As", "2d", "1/3", "2/3", 0.5]], "relaxed_in": "r²SCAN", "starting_structure": "a calculated one from the Alexandria database"}, "values": {"magnetic_order": "ferromagnetic", "kind_of_order_is_decided_in_this_method": true, "net_moment_μB_per_formula_unit": 4.64, "magnetisation_T": 0.29, "site_moments_μB": {"Sc1": 0.5, "Sc2": 0.35, "Pt": 0.11, "As": -0.04}, "spin_polarisation_at_fermi_level_percent": 59, "with_spin_orbit": {"sizes_of_spin_moments_μB": {"Sc": {"from": 0.35, "to": 0.51}}, "net_spin_moment_μB_per_formula_unit": 4.61}, "without_it_on_the_same_k_points": {"sizes_of_spin_moments_μB": {"Sc": {"from": 0.35, "to": 0.5}}, "net_spin_moment_μB_per_formula_unit": 4.59}, "list_of_orders": [{"order": "parallel spins", "energy_meV_per_magnetic_atom": 0}, {"order": "spins opposed in all of the Sc2–Sc2 pairs at 3.24 Å, none at 3.87 Å and none at 4.87 Å (0.2 to 0.5 μB on only 5/6 of the Sc)", "energy_meV_per_magnetic_atom": 21}, {"order": "spins opposed in none of the Sc2–Sc2 pairs at 3.24 Å, none at 3.87 Å and 2/3 at 4.87 Å (0.3 μB on only 2/3 of the Sc)", "energy_meV_per_magnetic_atom": 27}, {"order": "spins opposed in all of the Sc2–Sc2 pairs at 3.87 Å (0.2 μB on only 1/6 of the Sc)", "energy_meV_per_magnetic_atom": 39}]}, "ground_state": {"method": "r²SCAN", "program": "dft", "energy_above_hull_meV_per_atom": 31}, "notes_on_the_results": {"notes": ["By their coarse meshes of k-points, the list's energies can be several meV off.", "This is the lowest state found from ten collinear starts. The list's distances and energies, per Sc, are from rougher runs with fewer k-points, on the structure relaxed from parallel spins. With the two compared states relaxed and with the full k-points, the best other state lies 18.9 meV per Sc higher. The list leaves out further states, from +43 up."]}}